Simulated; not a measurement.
{"formula": "CuGaSe2", "space_group": "I-42d", "property": "relaxed structure and ground state", "method": {"name": "LDA", "program": "dft", "in_general": "The crystal is relaxed with density functional theory in a plane-wave PAW code, using LDA, the local density approximation, with spin. DFT starts from a learned potential's guess (PET-MAD or PET-OMat) where that lies near the starting structure, and from the starting structure too where the guess goes far. A few collinear magnetic orders are tried wherever a moment survives, and the relaxation keeps the starting symmetry unless such an order lowers it. All this is at 0 K, for perfectly ordered crystals, without zero-point energy, spin–orbit coupling, a Hubbard U or long-range dispersion forces.", "caveats": ["Its PAW files were made for PBE, and in tests two programs' LDA formation energies typically differed by 0.01 eV per atom, and by 0.02 in oxides."]}, "structure": {"cell": {"a": 5.508, "c": 10.959}, "sites": [["Cu", "4a", 0, 0, 0], ["Ga", "4b", 0, 0, 0.5], ["Se", "8d", 0.2409, 0.25, 0.125]], "relaxed_in": "LDA", "starting_structure": "a measured one from the Crystallography Open Database", "before_relaxation": {"space_group": "I-42d", "cell": {"a": 5.619, "c": 11.026}, "sites": [["Cu", "4a", 0, 0, 0], ["Ga", "4b", 0, 0, 0.5], ["Se", "8d", 0.2506, 0.25, 0.125]]}}, "values": {"volume_Å3_per_atom": 20.78, "density_g_per_cm3": 5.82, "formation_energy_eV_per_atom": -0.454, "band_gap_eV": 0.17, "least_direct_gap_eV": 0.17, "magnetic_order": "none"}, "measured": ["Measured at 293 K: a = 5.619 Å and c = 11.026 Å (Souilah et al., Journal of Solid State Chemistry, 2010; COD 1563485). The relaxed volume is 4.5% smaller. In the measured cell, the relaxed fractional coordinates put every atom within 0.06 Å of its measured place."], "notes_on_the_results": {"notes": ["Relaxed CuGaSe₂: space group I-42d, 8 atoms in the primitive cell, 20.78 Å³ per atom, 5.82 g/cm³", "Neighbours: Cu has 4 Se at 2.35 Å [CuSe₄ tetrahedron]. Ga has 4 Se at 2.41 Å [GaSe₄ tetrahedron]. Se has 2 Cu at 2.35 Å and 2 Ga at 2.41 Å. The shortest Cu–Cu distance is 3.88 Å, Cu–Ga 3.88 Å and Ga–Ga 3.88 Å.", "Formation energy: −0.454 eV per atom, from fcc Cu (space group Fm-3m), α-Ga (space group Cmce) and trigonal Se (space group P3_121).", "Magnetism: no moments survive from a start with parallel spins.", "Band gap (LDA): 0.17 eV, direct, at Γ."]}, "run_times": {"this_calculation": ["LDA single point, 5 runs (8 atoms): from 3 s (75 k-points, light settings) to 14 s (75 k-points, spin-polarised) on 4 vCPUs (Intel Xeon), summing to 41 s.", "LDA relaxation (8 atoms, 147 k-points, 5 steps): 29 s on 4 vCPUs (Intel Xeon).", "LDA single point with band energies, 3 runs (8 atoms, 147 k-points): from 6 s (bands at 3 k-points) to 18 s (bands at 90 k-points) on 4 vCPUs (Intel Xeon), summing to 30 s.", "Together these used 6.7 vCPU-minutes."]}}